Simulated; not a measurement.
{"formula": "Tl2ReBr2F4", "space_group": "C2/m", "property": "band gap", "method": {"name": "HSE06, without phonons or spin–orbit coupling", "program": "dft", "known_error": "In our one test on a magnet of a 4d or 5d metal HSE06's gap was about 2 eV wider than the measured one, and in 44 magnetic insulators of 3d metals it missed by 0.7 eV on average."}, "notes": ["Whether the gap is direct is judged in the zone of the magnetic cell, which is twice as large as the crystal's primitive cell and folds its bands.", "Excitations within a partly filled d shell can absorb light far below this gap.", "Spin–orbit coupling, which is left out, may change this gap.", "The remaining notes are on the crystal's structure and ground state.", "The magnetic orders were compared without spin–orbit coupling, which is strong on Re, and can change which is lowest.", "r²SCAN+rVV10 can choose the wrong magnetic order, or give one to a crystal that really has none."], "values": {"band_gap_eV": 3.15, "gap_type": "indirect", "least_direct_gap_eV": 3.22, "band_gap_with_spin_orbit_eV": null}, "structure": {"cell": {"a": 11.918, "b": 6.397, "c": 4.992, "beta": 92.5}, "sites": [["Tl", "4i", 0.3736, 0, 0.298], ["Re", "2a", 0, 0, 0], ["Br", "4i", 0.1871, 0, 0.7838], ["F", "8j", 0.0558, 0.2289, 0.2307]], "relaxed_in": "r²SCAN+rVV10", "starting_structure": "a calculated one from the Alexandria database"}, "ground_state": {"method": "r²SCAN+rVV10", "program": "dft", "energy_above_hull_meV_per_atom": 41, "band_gap_eV": 1.89, "band_gap_with_spin_orbit_eV": 1.64, "magnetic_order": "antiferromagnetic"}, "notes_on_the_results": {"notes": ["HSE06 with spin–orbit coupling isn't set up here for magnets. The change that the coupling makes in r²SCAN+rVV10 would leave a gap of 2.90 eV, but what it does to this partly filled shell there needn't hold in HSE06."]}, "run_times": {"this_property": ["HSE06 single point with band energies (18 atoms, 30 k-points, bands at 6 k-points, spin-polarised): 48 s on 16 vCPUs (Intel Xeon)."]}}